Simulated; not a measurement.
{"formula": "W3Mo", "space_group": "Cmmm", "property": "optical response and colour of a metal", "method": {"name": "r²SCAN", "program": "dft", "known_error": "In our tests on 21 metals, its reflectance near 633 nm missed the measured one by 4 percentage points in the median, but by 19 to 28 in copper, TiN and AuAl₂, and in an earlier test by 38 in VN."}, "notes": ["The spectrum is that of independent particles, without local fields or spin–orbit coupling. The free electrons' damping isn't calculated, but taken as 0.1 eV. The transitions between bands are smeared by 0.1 eV, and their lifetimes, which would smooth peaks and dips, are left out.", "A reflectance is a flat surface's at normal incidence, and the colour is that of its mirror reflection in daylight. They and ε are means over polarisations. The film is free-standing and has that mean ε, and the sunlight is AM1.5G. The sphere is far smaller than the wavelength, and a value for a range is a mean over photon energy.", "The lowest plasmon is taken as the first energy at which ε₁ rises through zero with an ε₂ under 2, or under 5 if that zero is sharp. The strongest peak of energy loss can lie far higher. Over 8 eV ε₁ often grazes zero, so the plasmon can be many eV wide, and another zero could have counted. Its energy hasn't been tested against measurement."], "structure": {"cell": {"a": 3.164, "b": 4.476, "c": 8.95}, "sites": [["W", "2a", 0, 0, 0], ["W", "4l", 0, 0.5, 0.2504], ["Mo", "2d", 0, 0, 0.5]], "relaxed_in": "r²SCAN", "starting_structure": "a calculated one from the Alexandria database"}, "values": {"unscreened_plasma_energy_of_free_electrons_eV": 7.58, "least_unscreened_plasma_energy_over_polarisations_eV": 7.51, "polarisation_of_plasmon_and_onset": "none, as they are those of the mean ε", "lowest_plasmon_eV": 15.71, "interband_onset_eV": null, "reflectance_percent": {"450 nm": 53, "550 nm": 57, "633 nm": 56, "650 nm": 55}, "permittivity_at_633_nm": {"ε1": 6.2, "ε2": 28}, "interband_ε2": {"0.5 eV": 17, "0.75 eV": 26, "1 eV": 20, "1.25 eV": 17, "1.5 eV": 19, "2 eV": 27, "3 eV": 23, "5 eV": 23}, "colour_CIELAB": {"L*": 80, "a*": -1, "b*": 3, "C*": 3}, "sunlight_absorbed_by_an_opaque_piece_percent": 37, "daylight_through_a_10_nm_film_percent": 16, "width_of_hyperbolic_range_eV": 0.0, "absorption_of_a_small_sphere_in_water_um2_per_um3": {"400 to 700 nm": 9.9, "700 to 1350 nm": 5.4}, "mean_interband_ε2_from_800_to_2500_nm": 20}, "ground_state": {"method": "r²SCAN", "program": "dft", "energy_above_hull_meV_per_atom": 5, "magnetic_order": "none"}, "notes_on_the_results": {"notes": ["The free electrons' plasma energy is 7.58 eV (7.7 along a, 7.6 along b and 7.5 along c). The mean ε₁ first rises through zero at 1.48 eV, but with an ε₂ of 20 that is too damped to count as a plasmon. The lowest zero that is sharp, or has little loss, is the plasmon at 15.71 eV.", "Up to 8 eV, the mean ε₂ of the transitions between bands has local peaks of 26 at 0.8 eV, 28 at 2.1 eV and 26 at 5.4 eV. It is already over 1 at 0.3 eV, the lowest energy that is looked at, so no onset is given. A clear window, in which it stays under 1 just above the plasmon, is looked for only where the plasmon lies under 5 eV.", "The absorption of a small sphere of it in water has no strong, clear peak between 0.5 and 5 eV, but rises to 22 μm² per μm³ by 5 eV. The sphere's plasmon needs ε₁ near −3.5 and a small ε₂.", "From 5.02 eV to 5.23 eV, ε₁ is negative for one polarisation and positive for another. But to count as hyperbolic it has to be larger in size than ε₂ in both, and no such range is 0.05 eV wide. Within that stretch it comes nearest at 5.15 eV, where ε is −0.56 + 22i along a, 1.3 + 24i along b and −1.3 + 26i along c."]}, "run_times": {"this_property": ["r²SCAN single point with independent-particle optics (4 atoms, 1,024 k-points, 40 empty bands): 6.8 min on 4 vCPUs (AMD EPYC)."]}}